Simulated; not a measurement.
{"formula": "Gd2GeCl2", "space_group": "P-3m1", "property": "magnetocrystalline anisotropy and orbital moments", "method": {"name": "r²SCAN with spin–orbit coupling, in the projected form, by second variation, and then self-consistently", "program": "dft", "known_error": "On insulators of Gd and Eu in our tests, the results that passed our checks missed the measured anisotropy by up to 0.4 meV for each such atom. r²SCAN has no unique form for spins that can tilt. On 60 random magnets with small cells, in the DFT code but with older PAW data and coarser k-meshes, the spin–orbit part in its multicollinear form, which we trust less, differed from the projected form's by a median of 21%, and had the other sign for 6."}, "notes": ["A half-filled f shell has next to no orbital moment, so its own anisotropy is small. In our tests on gadolinium and on compounds of it and of europium, the results that passed our checks missed the measured anisotropy by up to 0.4 meV for each such atom in insulators, in r²SCAN, and by up to 1.8 in metals, in PBEsol.", "The anisotropy is for 0 K, and includes the dipolar energy. We haven't tested the orbital moments against measurements.", "The remaining notes are on the crystal's structure and ground state.", "r²SCAN+rVV10 can choose the wrong magnetic order, or give one to a crystal that really has none."], "caution": "The crystal's structure or ground state is in some doubt; see the notes after the results.", "structure": {"cell": {"a": 4.123, "c": 9.106}, "sites": [["Gd", "2d", "1/3", "2/3", 0.1794], ["Ge", "1a", 0, 0, 0], ["Cl", "2d", "1/3", "2/3", 0.6513]], "relaxed_in": "r²SCAN+rVV10", "starting_structure": "a calculated one, made by putting other elements into a structure from the Materials Project or the Crystallography Open Database and relaxing it with the learned potential PET-OMat"}, "values": {"anisotropy_constant_MJ_per_m3": 0.051, "anisotropy_energy_meV_per_magnetic_atom": 0.021, "easy_axis": "[0.08 0.17 1]", "hard_axis": "[0.50 1 −0.03]", "direction_is_clear_of_the_known_error": false, "orbital_moments_μB": {"spins along [0.08 0.17 1]": {"Gd": 0.012}, "spins along a": {"Gd": 0.011}}}, "ground_state": {"method": "r²SCAN+rVV10", "program": "dft", "energy_above_hull_meV_per_atom": 0, "magnetic_order": "antiferromagnetic"}, "notes_on_the_results": {"notes": ["In the calculated order, spins are opposed in 1/3 of the Gd–Gd pairs at 4.04 Å and in 2/3 at 4.12 Å. The real crystal's pattern can be another.", "Spin–orbit coupling is added to the collinear state by second variation, and then self-consistently. In r²SCAN the spin moments within atomic spheres are Gd ±7.03 μB. Without spin–orbit coupling, and on a rough k-mesh, the gap is about 0.3 eV. With the coupling, the narrowest in the self-consistent runs is 0.29 eV.", "The easiest direction comes out as [0.08 0.17 1]. Spins along a cost 0.0212 meV per magnetic atom more, and along [0.50 1 −0.03], the hardest, 0.3242. The barrier between the first two is K = 0.051 MJ/m³, to within about 0.005 from the k-points and their smearing. K is less than semilocal functionals can miss by for half-filled f shells, so which direction is easier isn't settled. The order has less symmetry than the crystal, and this is for the domain whose spins are reversed by the shortest step along [110] and kept by that along a.", "In meV per magnetic atom, the energy along a less that along [0.08 0.17 1] is made of +0.056 from spin–orbit coupling in second variation, −0.004 from making it self-consistent and −0.031 from the dipolar fields between the atoms (without a sample's shape). Half the change in each element's spin–orbit energy is Gd +0.040, Ge +0.006, Cl +0.005. That splits what two elements cause together equally between them, and would add up to the first part if second order were exact.", "Orbital moments are means over a site's atoms, projected on orthogonalised (Löwdin) atomic orbitals, in second variation, and positive where parallel to the atom's spin.", "The dipolar part is summed over the spin density of the run without spin–orbit coupling. It leaves out each atom's field on itself, taking an atom to be all the points that lie nearest to it.", "In its projected form, r²SCAN sees the spin density only along the direction that is being tested, so a tilt of the spins away from that direction has no exchange field.", "The finest k-mesh has 576 points, with a smearing of 0.05 eV. The directions are compared by their free energies at that smearing. The PAW data and the cutoff, of 429 eV, are the defaults of the DFT code.", "The remaining notes are on the crystal's structure and ground state.", "In r²SCAN+rVV10, a gap as narrow as this crystal's is often half the real one, or less."]}, "run_times": {"this_property": ["r²SCAN single point (10 atoms, 72 k-points, spin-polarised): 5 s on 16 vCPUs (Intel Xeon).", "NumPy and SciPy, dipolar sum over the spin density: 2 s on 16 vCPUs (Intel Xeon).", "r²SCAN single point with force-theorem magnetic anisotropy, continued from the converged state (10 atoms, 72 k-points, 576-point k-mesh for the non-self-consistent bands, spin-polarised): 46 s on 16 vCPUs (Intel Xeon).", "r²SCAN+SOC single point, 4 runs (10 atoms, 576 k-points, non-collinear): 97 s to 3.1 min each on 16 vCPUs (Intel Xeon), summing to 9.3 min.", "Together these used 2.7 vCPU-hours."]}}